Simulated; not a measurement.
{"formula": "TlSrFeCl5", "space_group": "C2/c", "property": "refractive index and optical absorption", "method": {"name": "r²SCAN+U+rVV10 by independent particles, moved to HSE06's gap, without excitons, local fields, phonons or spin–orbit coupling", "program": "dft", "known_error": "We have no test on magnets, and in our tests on 54 other crystals with direct gaps over 1.2 eV, it missed the refractive index measured below the gap by 3% on average."}, "notes": ["In a magnet one shift for all transitions is crude, and those within an ion's own shell, which colour many such crystals, are missing. If p, d or f levels of Tl form a band edge, spin–orbit coupling mixes them, which can brighten a weak or forbidden transition, though not one that parity forbids, and can shrink the spread between polarisations.", "The onsets share the error of HSE06's gap. In our tests on 44 magnetic insulators of 3d metals, HSE06 missed the measured gap, mostly an edge of absorption, by 0.7 eV on average, and was usually too wide.", "Coordinates of k are in the reciprocal axes of the conventional cell.", "The remaining notes are on the crystal's structure and ground state.", "In our tests on five chlorides and bromides, the gap in r²SCAN with a U was up to 1.5 eV too narrow.", "r²SCAN+U+rVV10 can choose the wrong magnetic order, or give one to a crystal that really has none."], "caution": "Some of these results are doubtful; see the notes after them.", "values": {"refractive_index_at_long_wavelengths": 1.74, "electronic_permittivity": 3.04, "refractive_index_at_589_nm": 1.78, "refractive_index_at_589_nm_by_polarisation": {"at 6° from c": 1.75, "nearly perpendicular to the bc plane": 1.78, "along b": 1.8}, "birefringence_at_long_wavelengths": 0.047, "birefringence_at_589_nm": 0.052, "abbe_number": 32, "onset_of_direct_absorption_at_1_per_μm_eV": 4.01, "onset_above_band_gap_eV": 0.41, "onset_of_direct_absorption_at_10_per_μm_eV": 5.77, "direct_absorption_at_589_nm_per_μm": 0, "efficiency_of_an_ideal_solar_cell_0.5_μm_thick_by_direct_absorption_percent": 0.1}, "structure": {"cell": {"a": 8.825, "b": 12.257, "c": 9.783, "beta": 111.66}, "sites": [["Tl", "4e", 0, 0.3513, 0.25], ["Sr", "4a", 0, 0, 0], ["Fe", "4e", 0, 0.6796, 0.25], ["Cl", "4e", 0, 0.1065, 0.25], ["Cl", "8f", 0.1266, 0.2102, 0.6301], ["Cl", "8f", 0.1667, 0.4271, 0.9454]], "relaxed_in": "r²SCAN+U+rVV10 (U = 2.5 eV on Fe)", "starting_structure": "a calculated one from the Alexandria database"}, "ground_state": {"method": "r²SCAN+U+rVV10", "program": "dft", "energy_above_hull_meV_per_atom": 101, "magnetic_order": "ferromagnetic", "kind_of_order_is_decided_in_this_method": false}, "notes_on_the_results": {"notes": ["Every transition is moved up by 0.72 eV, which makes the least direct gap 3.67 eV, as in HSE06. The band gap in HSE06 is 3.60 eV, and without phonons nothing is absorbed between the two.", "The transition across r²SCAN+U+rVV10's least direct gap, at a point near k = (0.22, 1, −0.31), is weak: its Kane energy 2|p|²/m is 0.01 eV, as a mean over polarisations. That is summed over the 2 transitions within about 0.03 eV of the lowest. The first transition at that point whose mean Kane energy is 1 eV or more lies 2.44 eV higher.", "Direct absorption that is under 1 per μm, but can still matter in a thick piece, begins at the least direct gap of 3.67 eV.", "Some polarisation reaches 1 per μm at 3.95 eV, but from 4.38 to 4.76 eV none does, and only at 4.84 eV do they all. The first polarisation lies perpendicular to the bc plane and the last nearly perpendicular to the ab plane, 61° apart. In between, the strongest absorption falls back to 0.00 per μm, at 4.55 eV.", "Up to 11 eV, the mean ε₂, smoothed by 0.1 eV, has peaks of 0.14 at 4.1 eV, 4.1 at 7.2 eV, 3.4 at 8.1 eV and 3.2 at 9.9 eV.", "A weaker band lies below the main absorption, and the onset at 1 per μm may be either's.", "The remaining notes are on the crystal's structure and ground state.", "The magnetic order is undecided, since the lowest states are too close to rank with confidence.", "The gap depends on the order: in r²SCAN+U+rVV10 and on the same k-points, another state, with opposed spins and no net moment, has a gap that is 0.08 eV wider."]}, "run_times": {"this_property": ["HSE06 single point with band energies (16 atoms, 18 k-points, bands at 6 k-points, spin-polarised): 86 s on 16 vCPUs (Intel Xeon).", "r²SCAN+U+rVV10 single point with independent-particle optics (16 atoms, 96 k-points, 48-point k-mesh for the optics, 184 bands, k·p interpolation between the k-points, spin-polarised): 96 s on 16 vCPUs (Intel Xeon).", "r²SCAN+U+rVV10 single point with independent-particle optics (16 atoms, 96 k-points, 1 k-point for the optics, 56 empty bands, spin-polarised): 92 s on 16 vCPUs (Intel Xeon).", "Together these used 73 vCPU-minutes."]}}